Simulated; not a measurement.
{"material": "amorphous B₂Ca₂O₅ on 4H-SiC", "family": "amorphous insulators on GaN and silicon carbide", "design": {"channel": "4H-SiC", "host": "B", "guest": "Ca", "share": 0.5, "nitrogen": 0}, "what": "one cell of amorphous B₂Ca₂O₅", "formula": "Ca28B28O70", "method": "Quenched from the melt with the learned potential PET-MAD, which also gave the vibrations, and relaxed with its cell in r²SCAN (our DFT code). The gap with vibrations is from one snapshot, so its difference from the gap at rest is noisy. A gap is at Γ. It passes over one filled level for every 20 anions, and up to as many empty ones that are spread over fewer than ten atoms. The optical permittivity is from r²SCAN in VASP.", "check_against_measurements": {"summary": "Barriers for holes were compared with 18 photoemission values from three groups, mostly of simple oxides on GaN. A change of insulator within one group's values was 0.63 eV off, against 1.03 eV for predicting no change, but among the metal oxides alone it was hardly better than predicting no change. Barriers for electrons failed the same check (1.6 eV off, no better than no change), and oxynitrides, the interface's own dipole and the other properties are unchecked.", "properties": {"barrier for holes": {"bar": "missed, with an error in a change of 0.63 eV, where 0.5 was allowed and predicting no change gives 1.03", "least_change_taken_as_resolved": "0.65 eV"}}, "failed": {"barrier for electrons": "an error in a change of 1.63 eV, against a bar of 0.50 and 1.60 for predicting no change"}}, "known_limit": "Against 12 measured cases on GaN and SiC, ten of this method's conduction edges were within about 0.8 eV, as often high as low. MgO's was about 3 eV too low, and that of an oxide of Al and Ti 1.5 eV too high. So a change in the barrier for electrons between insulators was no better than predicting none.", "caveats": ["By our own rule, a cell is partly crystallised if its cations' strongest Bragg peak is over half a perfect crystal's. Glassy ones have 0.15 to 0.4 of it, and some lie between.", "The hybrid's gaps of these glasses can miss those of real films by about 2 eV either way. Silica's is 9.9 eV against a measured 8.9 (Afanas'ev and Stesmans, 2000), and MgO's barriers on GaN are 2.3 eV for holes and 0.1 for electrons, against a measured 1.2 and 2.8 (Supardan and colleagues, 2019)."], "quench_ps": 15.0, "partly_crystallised": false, "density_g_cm3": 2.423, "optical_permittivity_zz": 2.563, "gap_ev": {"r2scan": 4.615, "hse06": 5.695, "dielectric_dependent_pbe0": 7.792, "dielectric_dependent_pbe0_with_vibrations": 7.392}, "cations": {"B": {"anions_around": 2.964, "median_bond_angstrom": 1.373}, "Ca": {"anions_around": 6.179, "median_bond_angstrom": 2.368}}, "largest_force_left_ev_angstrom": 0.043, "structure_from_learned_potential": {"lattice_angstrom": [[12.187, 0.0, 0.0], [0.0, 12.187, 0.0], [0.0, 0.0, 12.187]], "sites_fractional": [["Ca", 0.2635, 0.9184, 0.6654], ["O", 0.4944, 0.7353, 0.4335], ["Ca", 0.8906, 0.7114, 0.2324], ["O", 0.6088, 0.5493, 0.2226], ["B", 0.9503, 0.9859, 0.0874], ["Ca", 0.3207, 0.6521, 0.1296], ["Ca", 0.8078, 0.1243, 0.9053], ["B", 0.5822, 0.2577, 0.765], ["B", 0.1708, 0.4803, 0.8325], ["O", 0.0639, 0.9656, 0.6568], ["O", 0.8573, 0.6891, 0.0534], ["O", 0.3102, 0.7278, 0.7244], ["Ca", 0.4684, 0.4373, 0.5708], ["B", 0.3938, 0.7126, 0.373], ["O", 0.8512, 0.7347, 0.8192], ["B", 0.3461, 0.6651, 0.815], ["O", 0.6034, 0.576, 0.5908], ["Ca", 0.6834, 0.7054, 0.4649], ["O", 0.9666, 0.2977, 0.8662], ["B", 0.1955, 0.455, 0.3307], ["O", 0.9866, 0.1293, 0.3011], ["O", 0.5515, 0.338, 0.4305], ["O", 0.9973, 0.4329, 0.9971], ["B", 0.7529, 0.748, 0.7767], ["O", 0.5581, 0.3514, 0.7079], ["O", 0.0113, 0.4293, 0.5803], ["B", 0.9304, 0.3973, 0.9152], ["O", 0.8193, 0.4111, 0.542], ["O", 0.5073, 0.9618, 0.066], ["O", 0.0317, 0.0541, 0.1268], ["O", 0.33, 0.7989, 0.4241], ["B", 0.4223, 0.2993, 0.0232], ["Ca", 0.922, 0.0807, 0.5867], ["O", 0.4614, 0.3309, 0.9211], ["O", 0.8251, 0.2488, 0.0723], ["O", 0.9975, 0.5468, 0.225], ["B", 0.7541, 0.177, 0.1219], ["Ca", 0.0111, 0.6215, 0.9754], ["O", 0.3165, 0.3087, 0.0552], ["O", 0.2636, 0.3719, 0.3572], ["O", 0.7391, 0.158, 0.2313], ["O", 0.5021, 0.2631, 0.0968], ["B", 0.9254, 0.8031, 0.4401], ["O", 0.7921, 0.1192, 0.4554], ["Ca", 0.5463, 0.0233, 0.6497], ["Ca", 0.1591, 0.3384, 0.5162], ["O", 0.983, 0.7106, 0.4152], ["O", 0.7624, 0.6014, 0.3322], ["Ca", 0.9422, 0.5066, 0.4118], ["O", 0.5161, 0.1677, 0.7603], ["Ca", 0.4393, 0.0228, 0.4124], ["O", 0.9626, 0.8843, 0.5144], ["B", 0.4929, 0.245, 0.4215], ["O", 0.6244, 0.5077, 0.03], ["B", 0.2607, 0.0555, 0.8848], ["B", 0.9893, 0.2175, 0.3822], ["Ca", 0.8086, 0.8507, 0.9845], ["O", 0.3311, 0.0914, 0.6225], ["O", 0.4599, 0.197, 0.3264], ["O", 0.7603, 0.4249, 0.248], ["O", 0.618, 0.025, 0.4573], ["O", 0.8862, 0.9204, 0.1525], ["O", 0.7298, 0.036, 0.6191], ["B", 0.3664, 0.1897, 0.5846], ["B", 0.4506, 0.9085, 0.151], ["O", 0.3168, 0.594, 0.5643], ["O", 0.355, 0.6365, 0.3118], ["B", 0.6433, 0.6171, 0.6847], ["Ca", 0.5532, 0.1063, 0.1902], ["O", 0.233, 0.9482, 0.8534], ["O", 0.8947, 0.3035, 0.6805], ["O", 0.7014, 0.9744, 0.8772], ["Ca", 0.5449, 0.084, 0.9274], ["Ca", 0.1763, 0.6764, 0.4546], ["O", 0.3682, 0.6827, 0.9184], ["B", 0.1015, 0.563, 0.1875], ["B", 0.4255, 0.812, 0.4889], ["B", 0.713, 0.5233, 0.2666], ["O", 0.0672, 0.2419, 0.1599], ["O", 0.0371, 0.1953, 0.4794], ["O", 0.6782, 0.2545, 0.8297], ["O", 0.4644, 0.9507, 0.2541], ["Ca", 0.751, 0.5994, 0.9389], ["O", 0.8369, 0.4466, 0.8814], ["O", 0.1896, 0.4939, 0.221], ["B", 0.0586, 0.8833, 0.5806], ["Ca", 0.7312, 0.4098, 0.7175], ["O", 0.4501, 0.5166, 0.1103], ["B", 0.9384, 0.2478, 0.7682], ["Ca", 0.8265, 0.0088, 0.3111], ["O", 0.526, 0.9186, 0.813], ["O", 0.2084, 0.3838, 0.8347], ["O", 0.1289, 0.6433, 0.1144], ["Ca", 0.3894, 0.3586, 0.2258], ["O", 0.9331, 0.987, 0.9747], ["O", 0.827, 0.8263, 0.3891], ["O", 0.4404, 0.8862, 0.5646], ["O", 0.4617, 0.1845, 0.518], ["O", 0.6818, 0.1281, 0.0484], ["O", 0.3644, 0.0782, 0.9149], ["O", 0.1339, 0.5764, 0.8366], ["O", 0.3234, 0.2905, 0.6092], ["B", 0.7111, 0.0593, 0.511], ["B", 0.3289, 0.6268, 0.6642], ["B", 0.5605, 0.5247, 0.1231], ["O", 0.9401, 0.3142, 0.3543], ["Ca", 0.3404, 0.2426, 0.7995], ["O", 0.6686, 0.786, 0.8505], ["O", 0.3829, 0.8232, 0.1225], ["O", 0.1316, 0.5024, 0.4091], ["O", 0.1423, 0.8139, 0.5669], ["O", 0.6377, 0.5687, 0.7861], ["O", 0.7129, 0.7128, 0.6736], ["O", 0.1839, 0.1385, 0.8763], ["B", 0.6299, 0.8962, 0.8435], ["B", 0.9142, 0.3835, 0.5957], ["O", 0.9392, 0.1378, 0.7665], ["Ca", 0.4826, 0.5115, 0.9015], ["B", 0.0304, 0.1456, 0.1956], ["Ca", 0.0557, 0.009, 0.8351], ["Ca", 0.1427, 0.2826, 0.9961], ["Ca", 0.3888, 0.8769, 0.9429], ["Ca", 0.6573, 0.3263, 0.0032], ["Ca", 0.7469, 0.2938, 0.3862], ["Ca", 0.9291, 0.3718, 0.1724], ["O", 0.3706, 0.5649, 0.7559]]}, "structure_after_r2scan": {"lattice_angstrom": [[11.973, 0.21, -0.097], [0.21, 11.788, 0.141], [-0.097, 0.141, 12.365]], "sites_fractional": [["Ca", 0.2594, 0.9168, 0.6611], ["O", 0.4899, 0.7376, 0.4249], ["Ca", 0.889, 0.7195, 0.228], ["O", 0.6133, 0.589, 0.2021], ["B", 0.9606, 0.9853, 0.1003], ["Ca", 0.3115, 0.6491, 0.1217], ["Ca", 0.8218, 0.1363, 0.9172], ["B", 0.581, 0.2672, 0.7787], ["B", 0.1588, 0.4736, 0.8374], ["O", 0.0519, 0.955, 0.6621], ["O", 0.8399, 0.7121, 0.0548], ["O", 0.2922, 0.724, 0.7193], ["Ca", 0.4649, 0.4433, 0.5728], ["B", 0.387, 0.7394, 0.361], ["O", 0.8646, 0.6565, 0.8035], ["B", 0.3266, 0.6504, 0.8065], ["O", 0.5937, 0.5886, 0.591], ["Ca", 0.6821, 0.6965, 0.4581], ["O", 0.9518, 0.2964, 0.8839], ["B", 0.1971, 0.4548, 0.3276], ["O", 0.9916, 0.1312, 0.3072], ["O", 0.5437, 0.3269, 0.4432], ["O", 0.9929, 0.4388, 0.0043], ["B", 0.7834, 0.7251, 0.7641], ["O", 0.5591, 0.3704, 0.7252], ["O", 0.015, 0.4343, 0.5815], ["B", 0.9158, 0.3989, 0.9356], ["O", 0.8161, 0.4286, 0.5542], ["O", 0.5546, 0.9286, 0.0557], ["O", 0.0407, 0.0615, 0.1318], ["O", 0.3332, 0.8325, 0.417], ["B", 0.4162, 0.2823, 0.0162], ["Ca", 0.9163, 0.0907, 0.598], ["O", 0.4344, 0.3233, 0.9141], ["O", 0.8331, 0.2426, 0.0813], ["O", 0.993, 0.551, 0.227], ["B", 0.7697, 0.1639, 0.1324], ["Ca", 0.9927, 0.6361, 0.9643], ["O", 0.3141, 0.2839, 0.0623], ["O", 0.2656, 0.365, 0.3547], ["O", 0.7425, 0.1623, 0.2392], ["O", 0.5111, 0.2408, 0.0756], ["B", 0.9182, 0.8051, 0.4386], ["O", 0.7872, 0.1309, 0.4608], ["Ca", 0.543, 0.0223, 0.649], ["Ca", 0.1609, 0.3402, 0.5139], ["O", 0.9828, 0.7128, 0.4145], ["O", 0.7653, 0.5837, 0.3282], ["Ca", 0.944, 0.5144, 0.4175], ["O", 0.521, 0.1743, 0.7574], ["Ca", 0.4476, 0.0068, 0.3908], ["O", 0.9529, 0.8924, 0.5076], ["B", 0.4866, 0.2346, 0.419], ["O", 0.5929, 0.5247, 0.0206], ["B", 0.2681, 0.0353, 0.8874], ["B", 0.9871, 0.2208, 0.3869], ["Ca", 0.7678, 0.8919, 0.0295], ["O", 0.3276, 0.0972, 0.6434], ["O", 0.4754, 0.1903, 0.3182], ["O", 0.7333, 0.4228, 0.2155], ["O", 0.6203, 0.0212, 0.4588], ["O", 0.8988, 0.926, 0.1735], ["O", 0.7273, 0.0446, 0.6222], ["B", 0.3601, 0.1891, 0.5855], ["B", 0.4806, 0.8853, 0.133], ["O", 0.3174, 0.607, 0.5523], ["O", 0.3335, 0.6702, 0.3024], ["B", 0.6402, 0.6326, 0.6796], ["Ca", 0.5688, 0.093, 0.185], ["O", 0.2415, 0.9282, 0.8507], ["O", 0.9003, 0.3212, 0.6965], ["O", 0.7134, 0.995, 0.8683], ["Ca", 0.5566, 0.0936, 0.9279], ["Ca", 0.1784, 0.6882, 0.4344], ["O", 0.3629, 0.6635, 0.9053], ["B", 0.0955, 0.5685, 0.1844], ["B", 0.4259, 0.8132, 0.4904], ["B", 0.7061, 0.5305, 0.2485], ["O", 0.0749, 0.2506, 0.1744], ["O", 0.0352, 0.1965, 0.4841], ["O", 0.6692, 0.2611, 0.8555], ["O", 0.4821, 0.9321, 0.2343], ["Ca", 0.7306, 0.6232, 0.946], ["O", 0.8111, 0.443, 0.9179], ["O", 0.1894, 0.498, 0.2193], ["B", 0.0524, 0.8866, 0.574], ["Ca", 0.7361, 0.4285, 0.7346], ["O", 0.4434, 0.5061, 0.1417], ["B", 0.942, 0.2544, 0.7805], ["Ca", 0.8369, 0.0115, 0.3294], ["O", 0.556, 0.9014, 0.7992], ["O", 0.1841, 0.3688, 0.8342], ["O", 0.1154, 0.6507, 0.1092], ["Ca", 0.383, 0.3429, 0.2197], ["O", 0.9397, 0.9783, 0.9906], ["O", 0.8154, 0.8236, 0.389], ["O", 0.4436, 0.8738, 0.5748], ["O", 0.433, 0.1666, 0.4999], ["O", 0.7161, 0.0896, 0.0655], ["O", 0.3759, 0.0565, 0.9119], ["O", 0.1349, 0.5775, 0.8462], ["O", 0.328, 0.2982, 0.6079], ["B", 0.7088, 0.0646, 0.5143], ["B", 0.3159, 0.6271, 0.6546], ["B", 0.547, 0.5398, 0.1218], ["O", 0.9313, 0.3205, 0.358], ["Ca", 0.328, 0.2303, 0.7934], ["O", 0.7358, 0.8038, 0.836], ["O", 0.407, 0.807, 0.1], ["O", 0.1349, 0.5055, 0.4053], ["O", 0.1436, 0.8263, 0.5479], ["O", 0.6273, 0.5928, 0.7837], ["O", 0.7259, 0.7128, 0.6632], ["O", 0.1861, 0.1205, 0.8869], ["B", 0.6651, 0.9034, 0.8266], ["B", 0.9148, 0.3972, 0.6042], ["O", 0.9503, 0.1412, 0.7735], ["Ca", 0.4855, 0.4948, 0.8669], ["B", 0.0376, 0.1501, 0.2048], ["Ca", 0.0561, 0.9905, 0.8427], ["Ca", 0.138, 0.2674, 0.0028], ["Ca", 0.4182, 0.8561, 0.9229], ["Ca", 0.6713, 0.3471, 0.032], ["Ca", 0.7361, 0.3032, 0.3819], ["Ca", 0.9271, 0.3786, 0.1778], ["O", 0.3487, 0.5498, 0.7416]]}, "run_times": ["r²SCAN and HSE06 on the channel's crystal in our DFT code (8 atoms): 8 s on 16 vCPUs (Intel Xeon).", "melt, quench and vibrations of the glass with PET-MAD, 6 runs (126 atoms): 2,785 to 2,914 s each on 4 vCPUs (AMD EPYC).", "r²SCAN relaxation of the glass in our DFT code, 6 runs (126 atoms): 351 to 1,269 s each on 16 vCPUs (AMD EPYC).", "levels of the glass in our DFT code, once with HSE06 and twice with dielectric-dependent PBE0, 6 runs (126 atoms): 346 to 601 s each on 16 vCPUs (AMD EPYC, Intel Xeon).", "melt and quench of the insulator on the channel with PET-MAD, 10 runs (297 atoms): 1,559 to 2,600 s each on 16 vCPUs (AMD EPYC).", "r²SCAN relaxation of the stack in our DFT code, 10 runs (393 atoms): 287 to 951 s each on 16 vCPUs (AMD EPYC, Intel Xeon)."]}